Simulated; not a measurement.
{"formula": "BaPd5", "space_group": "P6/mmm", "property": "surface energy and work function", "of": {"face": "(1 0 -1 1)", "termination": "half a plane of Pd, with Pd at 0.54 Å and BaPd2 at 1.61 Å beneath it as cut"}, "method": {"name": "r²SCAN on a slab", "program": "dft", "known_error": "In our r²SCAN tests, work functions were 0.2 eV too low on average and up to 0.7 (37 faces of 16 crystals), and five elements' mean surface energies within 21% of measurement; compounds' are untested."}, "notes": ["The surface stress is rough: in our test on one face of a metal, it went from 0.8 to 1.9 N/m with the mesh and the thickness.", "The cut leaves half of one plane on each side, and a face that ends in a whole plane can have very different values.", "The cut breaks 27.8 Pd–Pd (2.70 to 3.20 Å) and 22.2 Ba–Pd (3.20 to 3.53 Å) bonds per nm², for the two new faces together.", "The slab is bare and stoichiometric. A learned potential (PET-OMat) chose its cut and starting positions, from which r²SCAN relaxed it. A reconstruction may have been missed, and no other thickness was tried."], "structure": {"cell": {"a": 5.547, "c": 4.354}, "sites": [["Ba", "1a", 0, 0, 0], ["Pd", "2c", "1/3", "2/3", 0], ["Pd", "3g", 0.5, 0, 0.5]], "relaxed_in": "r²SCAN", "starting_structure": "a calculated one from the Materials Project", "slab": {"atoms": 60, "thickness_A": 16.1, "surface_cell": {"a": 7.05, "b": 10.55, "gamma": 75.2}}}, "values": {"surface_energy_J_per_m2": 1.33, "work_function_eV": 3.96, "tensile_surface_stress_averaged_over_directions_N_per_m": 1.2, "outer_atoms_move_out_from_slab_middle_A": {"Pd": -0.1}}, "ground_state": {"method": "r²SCAN", "program": "dft", "energy_above_hull_meV_per_atom": 0, "magnetic_order": "none"}, "notes_on_the_results": {"notes": ["Another cut of this face gives 1.34 J/m², as the mean of its two sides.", "Another cut of this face gives 1.32 J/m², as the mean of its two sides."]}, "run_times": {"this_property": ["The learned potential PET-OMat, first guess at the structure, which DFT may not use (6 atoms): 8 s on 4 vCPUs (AMD EPYC).", "The learned potential PET-OMat, screening and relaxations of candidate slabs, 3 runs (at most 112 atoms): from 43 s (1 face) to 2.4 min (12 faces) on 16 vCPUs, summing to 4.1 min.", "r²SCAN relaxation in a fixed cell, 7 runs (cell with vacuum): from 22 s (24 atoms, 49 k-points, 4 steps) to 4.7 min (60 atoms, 24 k-points, 5 steps) on 16 vCPUs, summing to 13 min.", "r²SCAN single point, 10 runs: from 20 s (24 atoms, 100 k-points, cell with vacuum) to 4.8 min (60 atoms, 48 k-points, cell with vacuum) on 16 vCPUs (AMD EPYC), summing to 17 min.", "r²SCAN single point, 3 runs (6 atoms): from 14 s (1,500 k-points) to 47 s (2,100 k-points) on 4 vCPUs (AMD EPYC), summing to 1.8 min.", "Together these used 9.3 vCPU-hours.", "These runs were for 7 cuts of its faces together."]}}